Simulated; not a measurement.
{"formula": "ZrIrSb", "space_group": "F-43m", "property": "dielectric response", "method": {"name": "r²SCAN perturbation theory, at 0 K", "program": "dft"}, "notes": ["The indices and the reflectance, at normal incidence, hold well below the gap and above the vibrations, and the polarisability is by Clausius and Mossotti's relation.", "The listed frequencies are harmonic, at Γ and transverse, with each degenerate set given once. Stability away from Γ wasn't calculated.", "The static permittivity is for a cell that keeps its shape, so it leaves out any part from a piezoelectric strain.", "The values leave out spin–orbit coupling.", "The remaining notes are on the crystal's structure and ground state.", "The gap in r²SCAN is typically 20 to 30% too narrow, by our tests.", "With spin–orbit coupling a gap in r²SCAN is usually too narrow, so it needn't be nearer the real one than the gap without."], "caution": "Some of these results are doubtful; see the notes after them.", "values": {"static_permittivity": 21.1, "electronic_permittivity": 14.7, "ionic_permittivity": 6.38, "refractive_index": 3.83, "principal_refractive_indices": [3.831, 3.831, 3.831], "birefringence": 0.0, "reflectance_below_the_gap": 0.343, "electronic_polarisability_Å3_per_formula_unit": 12.4, "static_permittivity_tensor": [[21.1, 0, 0], [0, 21.1, 0], [0, 0, 21.1]], "electronic_permittivity_tensor": [[14.7, 0, 0], [0, 14.7, 0], [0, 0, 14.7]], "born_charges_e": [{"site": "Zr", "mean": 2.99}, {"site": "Ir", "mean": -5.1}, {"site": "Sb", "mean": 2.11}], "infrared_active_frequencies_cm-1": [169, 202], "permittivity_that_each_adds": [4.24, 2.14], "other_optical_frequencies_cm-1": [], "highest_polar_longitudinal_frequency_cm-1": 225}, "structure": {"cell": {"a": 6.33}, "sites": [["Zr", "4a", 0, 0, 0], ["Ir", "4c", 0.25, 0.25, 0.25], ["Sb", "4b", 0.5, 0.5, 0.5]], "relaxed_in": "r²SCAN", "starting_structure": "a calculated one, made by putting other elements into a structure from the Materials Project or the Crystallography Open Database and relaxing it with the learned potential PET-OMat"}, "ground_state": {"method": "r²SCAN", "program": "dft", "energy_above_hull_meV_per_atom": 0, "magnetic_order": "none"}, "notes_on_the_results": {"notes": ["The k-mesh may be coarse for the vibrations. It wasn't refined further, since a small error in their forces would change the static permittivity by under 4%.", "Of the 6.38 that the ions add to the mean permittivity, 4.24 comes from the vibration at 169 cm⁻¹ (kinetic energy 59% Sb and 41% Ir) and 2.14 from that at 202 cm⁻¹ (77% Zr, 12% Ir and 11% Sb). The polar vibrations' mean frequency, weighted by what each adds and taken over inverse squares, is 179 cm⁻¹.", "The lowest optical vibration's kinetic energy is 59% Sb and 41% Ir, and the highest one's 77% Zr, 12% Ir and 11% Sb."], "on_the_method": {"known_error": "In our tests against measurements, in r²SCAN, electronic permittivities over 5, in transition metals' compounds, were typically 16% too high (12 crystals), and static ones from 20 to 40 were 16% off (20, mostly measured at room temperature)."}}, "run_times": {"this_property": ["r²SCAN DFPT Γ-point phonons, permittivity and Born charges with their ground state (3 atoms, 6×6×6 k-mesh, further k-points of its own for the field's response): 10 s on 4 vCPUs (AMD EPYC 9R45)."]}}